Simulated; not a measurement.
{"formula": "La2Rh3GaSi4", "space_group": "P-4m2", "property": "plasma frequency and Fermi velocity", "method": {"name": "r²SCAN", "program": "The DFT code and BoltzTraP2 26.3.1", "known_error": "In our tests on 28 metals, its plasma frequencies missed the measured ones by 13% in the median and were mostly too high, most of all in the magnets Fe and FeSn, at 1.7 and 2.6 times the measured."}, "notes": ["BoltzTraP2 interpolated the bands from 720 irreducible k-points. The sums over the Fermi surface are at 300 K, without spin–orbit coupling. The plasma frequency is Drude's, unscreened. All electrons are taken to have one mean free path λ, which isn't calculated. Correlations that make electrons heavier are left out."], "structure": {"cell": {"a": 4.217, "c": 10.069}, "sites": [["La", "2g", 0, 0.5, 0.2557], ["Rh", "1a", 0, 0, 0], ["Rh", "2g", 0, 0.5, 0.6195], ["Ga", "1b", 0.5, 0.5, 0], ["Si", "1c", 0.5, 0.5, 0.5], ["Si", "1d", 0, 0, 0.5], ["Si", "2g", 0, 0.5, 0.8599]], "relaxed_in": "r²SCAN", "starting_structure": "a calculated one from the Alexandria database"}, "values": {"plasma_frequency_eV": 4.2, "rms_fermi_velocity_1e5_m_per_s": 4.88, "resistivity_times_mean_free_path_1e-16_ohm_m2": 14.2, "lowest_plasma_frequency_eV": 2.52, "highest_plasma_frequency_eV": 4.83, "resistivity_times_mean_free_path_along_best_axis_1e-16_ohm_m2": 11.2, "resistivity_times_mean_free_path_along_worst_axis_1e-16_ohm_m2": 32.0}, "ground_state": {"method": "r²SCAN", "program": "dft", "energy_above_hull_meV_per_atom": 60, "magnetic_order": "none"}, "notes_on_the_results": {"notes": ["The plasma frequency is 4.83 eV in the ab plane and 2.52 along c, with a root mean square of 4.20. On their own k-mesh, these sums have 0.51 states per eV and atom at the Fermi level.", "The resistivity times λ is 11.2 × 10⁻¹⁶ Ω m² in the ab plane and 32.0 along c, with a harmonic mean of 14.2."]}, "run_times": {"this_property": ["r²SCAN single point with band energies (10 atoms, 256 k-points, bands at 50 k-points): 23 s on 4 vCPUs (Intel Xeon).", "r²SCAN single point with band energies, 6 runs (10 atoms, 256 k-points): from 10 s (bands at 126 k-points) to 24 s (bands at 720 k-points) on 16 vCPUs (AMD EPYC), summing to 95 s.", "BoltzTraP2, band interpolation and Boltzmann transport, 4 runs (10 atoms, 7 bands): from 4 s (50 irreducible k-points) to 7 s (720 irreducible k-points) on 4 vCPUs (AMD EPYC), summing to 20 s.", "Together these used 28 vCPU-minutes."]}}